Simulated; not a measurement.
{"property": "capture of carriers at a defect's level", "host": "β-Ga₂O₃", "formula": "Ga2O3", "space_group": "C2/m", "defect": "Zn on a site of Ga next to Zn on a site of Ga", "symbol": "Zn_Ga–Zn_Ga", "level": "(-1/-2)", "lies_on": "site 1 of Ga's 2 kinds (4 O at a mean 1.84 Å in the crystal) and site 1 of Ga's 2 kinds (4 O at a mean 1.84 Å in the crystal)", "method": "Every value is calculated by DFT, and not measured, in our plane-wave PAW DFT code. Each is under its method's name: the screened hybrid HSE06; DD-r²SCAN, which is r²SCAN with a share of 1/ε∞ = 0.265 of unscreened exact exchange; the middle-range hybrid HISS; or plain r²SCAN, whose gap is too narrow. The cell has 170 sites, on r²SCAN's lattice, with one mean-value k-point and smooth cutoffs centred on 510 eV (HSE06 and HISS) and 540 eV (DD-r²SCAN and r²SCAN). Each charge's start came from a search of many sites, shapes and spins in r²SCAN and HSE06, on an earlier build. HSE06 relaxed those starts. To find two states that a downhill path joins, one charge's structure is then given the other charge and relaxed. Each method relaxed both states at those spins, and followed each along the line through the minima, with closed shells kept unpolarised. Lower electronic states were searched for at both minima's structures, and not at the other points. The points take a looser SCF tolerance than the default, which moved a test's energy by under 0.2 meV. Where the carrier leaves its orbital on the defect, the difference of the two curves is extended as a straight line. Levels have Kumagai and Oba's correction (Phys. Rev. B 89, 195205), and count from that method's own band edges. The ions beyond the cell are added, as a second vibration that a point charge displaces, to the relaxation energies, Huang–Rhys factors, light, barriers and cross-sections. Cross-sections follow Alkauskas, Yan and Van de Walle (Phys. Rev. B 90, 075202), on each method's anharmonic curves. All take HSE06's electron–phonon coupling with the bands within 26 meV of the edge, uncorrected for the cell's charge, and a point charge's Sommerfeld factor at HSE06's harmonic mean mass. That analysis is by our own code. There is no spin–orbit coupling, dispersion term, vibrational entropy or narrowing of the gap by vibrations.", "lab_check": {"result": "This kind missed most of the marks that were set before it was compared with measurements. Only its levels passed. The figures are HSE06's, mostly for Si, Ge and GaN, and no gate oxide or silicon nitride was checked.", "levels": "Passed in HSE06 and DD-r²SCAN, and missed in the other two. 55 of 57 were found, and missed by 0.13 eV on average (10% of the gap), and by up to 0.67. DD-r²SCAN's missed by 0.13, HISS's by 0.18 and r²SCAN's by 0.28. Differences within a host missed by 0.14 eV, which is 90% of their mean size, though those over 0.2 eV had the right sign in 93% of pairs. The only three in oxides (Ga₂O₃ and ZnO) were all about 0.4 eV too shallow (34 to 71% of their depth). HSE06's gaps of GaN and AlN are 8% too narrow, and the other hybrids' 5 to 16% too wide. Oxides' gaps may be further off.", "relaxation_energies": "Missed. 20 were too large by 0.17 eV on average (53% of the measured mean), as an offset and not a factor, and the other hybrids' were larger still. In GaN about 0.07 eV of that comes from how the measured ones are defined. Changes within a host were good to 28%, and those over 0.1 eV had the right sign in 96% of pairs. Ten phonon energies were 37% too low, largely as they leave out the ions beyond the cell.", "light": "Missed. All 16 energies were too low, by 0.45 eV on average (17%; DD-r²SCAN's missed by 12% and HISS's by 11%) and by up to 1.3 in ZnO, though changes over 0.2 eV within a host all had the right sign. Ten widths in GaN were within 11% on average, but their order was unreliable.", "cross_sections": "Missed badly. 30 of 44 got a value. The 16 that release under three times their relaxation energy were off by a median factor of 10, and by up to 10⁵. The other 14 were off by a median factor of about 6,000, and by up to 10¹⁰ or more, nearly all too low, as were all 7 at attractive centres.", "barriers": "Missed. The cross-sections' own had a value for only 11, which missed by 0.02 eV on average, or as much as their size. Of the 16 classical barriers on the curves, 8 were under 0.1 eV, and the rest were 0.12 to 2.3 eV. So a high barrier or a small cross-section here doesn't show that the real capture is slow."}, "known_error": "A random sample, of 69 levels of 25 defects, was repeated in HSE06 in a cell about twice as large, at one k-point. In gaps over 2 eV the levels moved by 0.3% of the gap on average, the relaxation energies by 1.5% of their mean and the barriers by 5% of theirs. In narrower gaps those were 1.3%, 7% and 27%, the last mostly in a few cases. Cross-sections typically moved under twofold, but at worst by over 10⁵ (in Ge). By the later, fuller set of those repeats, about one in nine distances between the minima, and one in seven Huang–Rhys factors, moved by 10% or more. Searching 26 crossings in all coordinates changed their barriers by about 20% of their mean, and lowered 5 by over 0.1 eV. In a small cell, VASP's HSE06 repeated 172 sums of the two relaxation energies to 0.3% of their mean in the wider gaps, and to 0.5% in the narrower. In one more it ended in another electronic state, and was 55% higher. A barrier that rests on an extended curve is rough. Searching 61 defects again, with three times the random moves, found a lower state at 7 of their 183 stable charges (4%).", "definitions": "Q is the mass-weighted distance along the straight line from the higher charge's minimum (x = 0) to the lower's (x = 1). A charge's relaxation energy is its energy at the other's structure above its own minimum. Its phonon energy is from the cell's curvature along Q about that minimum, and its Huang–Rhys factor counts the phonons in its relaxation. A barrier on the curves is the least classical energy at which the two states meet, with the carrier at its band's edge. Tunnelling or a crossing off the line can make a real activation energy far lower, and a repulsive centre's field adds to it. Marcus's is (released − λ)²/4λ, for the mean relaxation energy λ, where the two are within twofold. A capture is inverted if it releases more than the final charge's relaxation energy. Light's energies are vertical ones, between the level and that band's edge. They're given where they lie in the gap and both charges keep the carrier on the defect, and don't show that it glows. A width is at half height, for a Gaussian. It takes one vibration along the line for all those in the cell, and so is narrower than they would give wherever soft and stiff ones both take part. A cross-section is for direct capture by many phonons alone, into one final structure, and is the coefficient over √(3kT/m), with the density-of-states mass. It leaves out capture through excited or hydrogen-like states, other vibrations, Auger capture and light, so a real one can be far larger. The carrier is taken to be in its band, though many oxides trap holes by themselves. A host's atom between the sites, with an empty site beside it, has sometimes just swung aside by about 1 Å, with its bonds whole. A small v is a vacancy.", "notes_with_values_in_HSE06_unless_they_name_another_method": ["In this host HSE06 traps a hole with no defect, about 0.24 eV from its band's edge. So a defect binds one only by as much as its level is deeper than that.", "Some of these results are doubtful; see the notes after them."], "band_gap_eV": {"HSE06": 4.21, "DD-r²SCAN": 5.54, "HISS": 5.39, "r²SCAN": 3.02}, "level_above_valence_band_eV": {"HSE06": 1.9, "DD-r²SCAN": 2.72, "HISS": 2.53, "r²SCAN": 1.19}, "distance_between_the_minima_u½Å": {"HSE06": 2.34, "DD-r²SCAN": 2.48, "HISS": 2.55, "r²SCAN": 1.86}, "longest_move_of_an_atom_Å": {"HSE06": 0.2, "DD-r²SCAN": 0.18, "HISS": 0.17, "r²SCAN": 0.18}, "part_of_each_relaxation_energy_from_ions_beyond_the_cell_eV": 0.3, "states": [{"charge": -1, "net_spin_μB": 1, "structure_in_HSE06": "One Zn lies on a 4-fold site of Ga, with 4 O at 1.89 to 1.99 Å. One Zn lies on a 4-fold site of Ga, with 4 O at 1.89 to 1.99 Å. Those two atoms are 3.15 Å apart.", "relaxation_energy_eV": {"HSE06": 1.01, "DD-r²SCAN": 1.16, "HISS": 1.22, "r²SCAN": 0.66}, "phonon_energy_meV": {"HSE06": 34, "DD-r²SCAN": 34, "HISS": 34, "r²SCAN": 32}, "Huang_Rhys_factor": {"HSE06": 25.0, "DD-r²SCAN": 29.0, "HISS": 31.0, "r²SCAN": 15.0}}, {"charge": -2, "net_spin_μB": 0, "structure_in_HSE06": "One Zn lies on a 4-fold site of Ga, with 4 O at 1.88 to 1.98 Å. One Zn lies on a 4-fold site of Ga, with 4 O at 1.88 to 1.98 Å. Those two atoms are 2.99 Å apart.", "relaxation_energy_eV": {"HSE06": 1.23, "DD-r²SCAN": 1.33, "HISS": 1.38, "r²SCAN": 0.94}, "phonon_energy_meV": {"HSE06": 39, "DD-r²SCAN": 39, "HISS": 39, "r²SCAN": 40}, "Huang_Rhys_factor": {"HSE06": 27.0, "DD-r²SCAN": 30.0, "HISS": 31.0, "r²SCAN": 20.0}}], "electron_capture": {"reaction": "Zn_Ga–Zn_Ga(-1) + e⁻ → Zn_Ga–Zn_Ga(-2)", "centre": "repulsive", "energy_released_eV": {"HSE06": 2.3, "DD-r²SCAN": 2.82, "HISS": 2.86, "r²SCAN": 1.83}, "Marcus's_barrier_eV": {"HSE06": 0.32, "DD-r²SCAN": 0.5, "HISS": 0.47, "r²SCAN": 0.33}, "emitted_light_eV": {"HSE06": 1.08, "DD-r²SCAN": 1.5, "HISS": 1.49, "r²SCAN": 0.89}, "its_width_at_0_K_eV": {"HSE06": 0.58, "DD-r²SCAN": 0.59, "HISS": 0.6, "r²SCAN": 0.55}, "absorbed_light_that_frees_the_carrier_eV": {"HSE06": 3.31, "DD-r²SCAN": 3.99, "HISS": 4.09, "r²SCAN": 2.49}, "doubts_on_the_cross_section": "The coupling along the line is very weak, as it is where symmetry forbids it, so other vibrations, or a band just past the edge, may carry the capture.", "direct_multiphonon_cross_section_at_300_K_cm²": {"HSE06": 2e-22, "DD-r²SCAN": 3e-24, "HISS": 4.2e-24, "r²SCAN": 4.9e-22}, "its_range_among_the_hybrids_in_decades": 1.8, "in_HSE06": {"coupling_eV_per_u½Å": 0.0005, "coupling_taken_at": "Zn_Ga–Zn_Ga(-2)", "Sommerfeld_factor_at_300_K": 0.029, "coefficient_at_300_K_cm³_per_s": 4.6e-15, "cross_section_cm²": {"150 K": 1.8e-23, "450 K": 9.7e-22}, "its_activation_energy_near_300_K_eV": 0.1}}, "hole_capture": {"reaction": "Zn_Ga–Zn_Ga(-2) + h⁺ → Zn_Ga–Zn_Ga(-1)", "centre": "attractive", "energy_released_eV": {"HSE06": 1.9, "DD-r²SCAN": 2.72, "HISS": 2.53, "r²SCAN": 1.19}, "barrier_rests_on_an_extended_curve_in": "DD-r²SCAN, HISS and r²SCAN", "Marcus's_barrier_eV": {"HSE06": 0.14, "DD-r²SCAN": 0.44, "HISS": 0.29, "r²SCAN": 0.05}, "emitted_light_eV": {"HSE06": 0.9, "DD-r²SCAN": 1.55, "HISS": 1.3, "r²SCAN": 0.53}, "its_width_at_0_K_eV": {"HSE06": 0.48, "DD-r²SCAN": 0.53, "HISS": 0.54, "r²SCAN": 0.41}, "absorbed_light_that_frees_the_carrier_eV": {"HSE06": 3.13, "DD-r²SCAN": 4.05, "HISS": 3.91, "r²SCAN": 2.13}, "doubts_on_the_cross_section": "With the coupling at Zn_Ga–Zn_Ga(-2) instead, HSE06 gives 9.5e-19 cm². An attractive centre often captures much faster through its hydrogen-like states.", "direct_multiphonon_cross_section_at_300_K_cm²": {"HSE06": 2.5e-16, "DD-r²SCAN": 8e-20, "HISS": 7.8e-18, "r²SCAN": 5.8e-15}, "its_range_among_the_hybrids_in_decades": 3.5, "in_HSE06": {"coupling_eV_per_u½Å": 0.0098, "coupling_taken_at": "Zn_Ga–Zn_Ga(-1)", "Sommerfeld_factor_at_300_K": 56.0, "coefficient_at_300_K_cm³_per_s": 1.5e-09, "cross_section_cm²": {"150 K": 2.4e-16, "450 K": 4e-16}, "its_activation_energy_near_300_K_eV": 0.02}}, "agreement_between_methods": {"the_level_lies": {"in the gap's lower half": "HSE06, DD-r²SCAN, HISS and r²SCAN"}, "the_lower_barrier_on_the_curves_is": {"the electron's": "HSE06, DD-r²SCAN and HISS", "neither, within 0.05 eV or both too high": "r²SCAN"}, "the_electron's_capture_is": {"inverted": "HSE06, DD-r²SCAN, HISS and r²SCAN"}, "the_hole's_capture_is": {"inverted": "HSE06, DD-r²SCAN, HISS and r²SCAN"}, "range_of_λ_among_the_hybrids_as_percent_of_its_mean": 15}, "atoms_in_HSE06": {"orbital_that_takes_the_carrier": "By Löwdin's projections at x = 0.5 and one k-point, which can make like atoms differ, it has 73% on O7 (mostly p) and 8% on O8 (mostly p), and 2% on the half of the atoms that is furthest from the defect.", "bonds_and_near_distances_that_change_most_Å_from_-1_to_-2": ["O7–Ga1 1.970 → 1.812", "O7–Zn1 1.988 → 1.884", "O7–Zn2 1.986 → 1.883", "Ga1–O10 2.076 → 2.145", "Ga1–O9 2.071 → 2.132", "Ga1–O11 1.950 → 2.010"], "columns": "atom | place at x = 0, in Å from the defect's middle | move to x = 1, in Å | moments at x = 0 and 1, in μB | Bader charges likewise", "nearest_atoms": ["Zn1 | 0.00 1.57 0.00 | 0.11 -0.08 0.02 | 0.02 0.00 | 1.35 1.34", "Zn2 | 0.00 -1.57 0.00 | 0.10 0.08 0.02 | 0.02 0.00 | 1.35 1.34", "O1 | -0.41 1.52 -1.84 | -0.01 0.01 0.01 | 0.01 0.00 | -1.33 -1.33", "O2 | -0.41 -1.51 -1.84 | -0.01 -0.01 0.01 | 0.01 0.00 | -1.33 -1.33", "O3 | 1.13 3.10 0.32 | 0.01 0.01 -0.01 | 0.00 0.00 | -1.33 -1.34", "O4 | 1.13 -3.10 0.33 | 0.01 -0.01 0.00 | 0.00 0.00 | -1.33 -1.34", "O5 | -1.33 1.52 1.39 | 0.01 0.00 0.00 | 0.00 0.00 | -1.33 -1.34", "O6 | -1.33 -1.52 1.39 | 0.01 -0.01 0.00 | 0.00 0.00 | -1.33 -1.34", "O7 | 1.14 0.00 0.41 | 0.06 0.00 -0.05 | 0.79 0.00 | -0.80 -1.33", "O8 | 0.53 -0.01 2.90 | -0.05 0.00 0.19 | 0.09 0.00 | -1.30 -1.34", "O9 | 2.86 1.51 2.05 | -0.01 0.04 0.01 | 0.00 0.00 | -1.35 -1.35", "O10 | 2.86 -1.52 2.06 | -0.01 -0.04 0.02 | 0.00 0.00 | -1.35 -1.35", "Ga1 | 3.09 0.00 0.66 | -0.10 0.00 -0.05 | 0.01 0.00 | 2.04 2.03", "O11 | 4.92 0.00 1.33 | -0.06 0.00 0.00 | 0.00 0.00 | -1.35 -1.35"]}, "curves_in_HSE06": {"columns": "x | Q in u½Å | the cell's energy in eV above its own minimum, of Zn_Ga–Zn_Ga(-1) | of Zn_Ga–Zn_Ga(-2). Brackets mark a point that the curve leaves out, as one charge's electrons are changing their state there or before it, and a dash one that wasn't obtained.", "points": ["-1.86 | -4.35 | 2.605 | (6.526)", "-1.37 | -3.20 | 1.403 | 4.762", "-0.90 | -2.10 | 0.602 | 3.178", "-0.44 | -1.02 | 0.142 | 1.871", "0.00 | 0.00 | 0.000 | 0.930", "0.25 | 0.58 | 0.046 | 0.532", "0.50 | 1.17 | 0.182 | 0.241", "0.75 | 1.75 | 0.405 | 0.061", "1.00 | 2.34 | 0.708 | 0.000", "1.38 | 3.22 | 1.279 | 0.149", "1.75 | 4.10 | (1.937) | 0.615", "2.12 | 4.96 | – | 1.419", "2.49 | 5.82 | – | 2.625"]}, "host_crystal": {"primitive_cell_Å": ["0.0000 3.0398 0.0000", "-1.3888 0.0000 5.6410", "6.1283 -1.5199 0.0022"], "supercell_matrix": [[-2, -2, -1], [-4, 1, 0], [1, -1, -2]], "nearest_image_Å": 12.6, "means_over_directions_in_r²SCAN": {"optical_permittivity": 3.78, "static_permittivity": 11.0, "mean_longitudinal_optical_phonon_meV": 80}, "masses_of_one_band_and_valley_in_HSE06": {"electron": {"density_of_states": 0.27, "harmonic_mean": 0.27}, "hole": {"density_of_states": 3.7, "harmonic_mean": 3.6}}}, "notes_on_the_results": {"notes_with_values_in_HSE06_unless_they_name_another_method": ["This Zn_Ga–Zn_Ga(-2) lies 0.20 eV above the lowest that was found at that charge, and so is metastable. The level between the two charges' lowest states is at 1.71 eV from the valence band's edge.", "In the search for starts this pair at -2 lay above its separated parts at every Fermi level, so there it isn't bound, and would last only while they can't move."]}, "run_times": ["HSE06 relaxation and search for lower electronic states in our DFT code, 4 runs (170 atoms): 28 to 54 s each on one H100.", "HSE06 in our DFT code: both charges' relaxations, the points of both curves, and the searches for lower electronic states (170 atoms): 186 s on one H100.", "HSE06 relaxation of the perfect supercell, and band edges in the primitive cell, in our DFT code (170 atoms): 19 s on one H200.", "HSE06 electron–phonon couplings with the band edges in our DFT code (170 atoms): 170 s on one H100.", "DD-r²SCAN in our DFT code: both charges' relaxations, the points of both curves, and the searches for lower electronic states (170 atoms): 259 s on one H100.", "DD-r²SCAN relaxation of the perfect supercell, and band edges in the primitive cell, in our DFT code (170 atoms): 17 s on one H200.", "HISS in our DFT code: both charges' relaxations, the points of both curves, and the searches for lower electronic states (170 atoms): 285 s on one H100.", "HISS relaxation of the perfect supercell, and band edges in the primitive cell, in our DFT code (170 atoms): 51 s on one H200.", "r²SCAN in our DFT code: both charges' relaxations, the points of both curves, and the searches for lower electronic states (170 atoms): 982 s on 32 vCPUs (Intel Xeon 6975P-C).", "r²SCAN relaxation of the perfect supercell, and band edges in the primitive cell, in our DFT code (170 atoms): 20 s on 32 vCPUs (AMD EPYC)."]}